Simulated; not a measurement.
{"formula": "Mg2NiO3", "space_group": "P-3m1", "property": "Bader charges", "method": {"name": "r²SCAN+U (U = 2.4 eV on Ni), with Bader's analysis of the density", "program": "our DFT code", "known_error": "In our tests on over 100 crystals, our DFT code's and VASP's mean charges of an element differed by 0.01 e in the median, and by about 0.3 e at most, in perchlorates, where our DFT code's match a calculation with all the electrons."}, "notes": ["Sites are numbered by element in the order of the structure's list, and are given only where an element's atoms differ by 0.05 e or more.", "A Bader charge is not an oxidation state: in a salt it's usually smaller, and in an alloy it also counts how the atoms share the space.", "Our own script averages the atoms' charges, and gives any maximum of the density on a bond between two like atoms of a non-metal or metalloid to those atoms.", "The remaining notes are on the crystal's structure and ground state.", "In our tests on oxides of divalent Mn or Ni, the gap in r²SCAN with a U was mostly too narrow, by up to 1.8 eV.", "r²SCAN+U can choose the wrong magnetic order, or give one to a crystal that really has none."], "caution": "The crystal's structure or ground state is in some doubt; see the notes after the results.", "values": {"mean_charges_e": {"Mg": 1.75, "Ni": 1.28, "O": -1.59}, "charges_of_unlike_sites_e": {"O1": -1.74, "O2": -1.52}, "mean_basin_volumes_Å3": {"Mg": 4.4, "Ni": 8.5, "O": 12.7}}, "structure": {"cell": {"a": 2.975, "c": 7.231}, "sites": [["Mg", "2d", "1/3", "2/3", 0.3321], ["Ni", "1a", 0, 0, 0], ["O", "1b", 0, 0, 0.5], ["O", "2d", "1/3", "2/3", 0.8319]], "relaxed_in": "r²SCAN+U (U = 2.4 eV on Ni)", "starting_structure": "a calculated one from the Open Quantum Materials Database"}, "ground_state": {"method": "r²SCAN+U", "program": "our DFT code", "energy_above_hull_meV_per_atom": 12, "magnetic_order": "ferromagnetic", "kind_of_order_is_decided_in_this_method": false}, "notes_on_the_results": {"notes": ["The remaining notes are on the crystal's structure and ground state.", "Another structure of this formula, one from OQMD in space group Immm, lies 9 meV per atom below the crystal.", "The magnetic order is undecided, since the lowest states are too close to rank with confidence.", "The gap depends on the order: in r²SCAN+U and on the same k-points, another state, with opposed spins and no net moment, has a gap that is 0.08 eV wider."]}, "run_times": {"this_property": ["Our DFT code, r²SCAN+U single point with Bader charges (6 atoms, 882 k-points, spin-polarised): 31 s on 4 vCPUs (AMD EPYC)."]}}